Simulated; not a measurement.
{"formula": "AlTa4Se8", "space_group": "F-43m", "property": "relaxed structure and formation energy", "method": {"name": "r²SCAN", "program": "dft", "known_error": "On compounds other than oxides and halides in our tests, it missed measured formation enthalpies by 0.06 eV per atom and volumes by 1.6% on average. Its competing phases and elements may have used any of our builds. Put on one zero, their energies agreed within 0.13 meV per atom in nine of ten, but about one magnetic run in fifty ended in another state."}, "notes": ["A learned potential took the relaxation's first steps, and DFT finished it. No distortion of lower symmetry was looked for, except any that an order of spins or orbitals brings, so the crystal may be unstable against one.", "The values with spin–orbit coupling rest on a further run, with no atom moved. All the others leave it out.", "The hull is built from a list of measured and predicted phases of these elements, in the same method. Most of those were relaxed by a learned potential and then loosely by DFT, which in a few left the potential's cell as it was.", "In our tests the cohesive energies of 22 transition metals missed by 0.4 eV per atom on average, and a compound carries its elements' errors in proportion.", "The states at the Fermi level are averaged over about 0.1 eV.", "A label such as Se1 counts that element's sites, in the structure's order.", "The formation energy is relative to fcc Al, bcc Ta and trigonal Se.", "Our list of phases has no other structure of this formula, so none was compared."], "structure": {"cell": {"a": 10.437}, "sites": [["Al", "4a", 0, 0, 0], ["Ta", "16e", 0.3979, 0.3979, 0.3979], ["Se", "16e", 0.1338, 0.1338, 0.1338], ["Se", "16e", 0.6352, 0.6352, 0.6352]], "relaxed_in": "r²SCAN", "before_relaxation": {"source": "a calculated one, made by putting other elements into a structure from the Materials Project or the Crystallography Open Database and relaxing it with the learned potential PET-OMat", "space_group": "F-43m", "cell": {"a": 10.479}, "sites": [["Al", "4a", 0, 0, 0], ["Ta", "16e", 0.3976, 0.3976, 0.3976], ["Se", "16e", 0.1345, 0.1345, 0.1345], ["Se", "16e", 0.6357, 0.6357, 0.6357]]}}, "values": {"formation_energy_eV_per_atom": -0.932, "energy_above_hull_meV_per_atom": 0, "cohesive_energy_eV_per_atom": 5.21, "band_gap_eV": 0.0, "states_at_fermi_level_per_eV_per_atom": 0.55, "unenhanced_sommerfeld_coefficient_mJ_per_K2_per_mol_of_atoms": 1.3, "density_g_per_cm3": 8.08, "volume_Å3_per_atom": 21.86, "magnetic_order": "none", "formation_energy_with_spin_orbit_eV_per_atom": -0.932, "band_gap_with_spin_orbit_eV": 0.0, "states_at_fermi_level_with_spin_orbit_per_eV_per_atom": 0.57, "dimensions_of_bonding": 3, "is_polar": false, "nearest_neighbours_Å": {"Al–Se": 2.42, "Ta–Se": 2.52}, "neighbours": {"Al": "4 Se at 2.42 Å [AlSe₄ tetrahedron]", "Ta": "6 Se (3 at 2.52 and 3 at 2.80 Å) and 3 Ta at 3.01 Å [TaSe₆ octahedron, uneven bonds, angles 76 to 104°]", "Se1": "1 Al at 2.42 Å and 3 Ta at 2.80 Å", "Se2": "3 Ta at 2.52 Å"}, "lowest_mixture_of_other_formulas": [{"formula": "Ta7Se12", "space_group": "C2/m", "share_of_atoms": 0.776, "formation_energy_eV_per_atom": -0.907, "structure_is_by_analogy": true}, {"formula": "Al2Se3", "space_group": "Cc", "share_of_atoms": 0.182, "formation_energy_eV_per_atom": -1.006, "structure_is_from": "the Materials Project"}, {"formula": "Al2Ta11Se8", "space_group": "Pnnm", "share_of_atoms": 0.042, "formation_energy_eV_per_atom": -0.676, "structure_is_by_analogy": true}], "energy_above_that_mixture_meV_per_atom": -17}, "notes_on_the_results": {"notes": ["Through its 4 Se, Al shares corners with 12 Ta. Through its 6 Se, Ta shares edges with 6 Ta, and corners with 3 Al.", "The relaxed crystal is itself among the listed phases, one built by analogy with a form of GaTa₄Se₈.", "No lower state came from starting with parallel or opposed spins. The first, coarse run had moments, which died in the relaxation.", "Its Fermi level lies about 0.3 eV above a gap of about 0.4 eV, with 1 electron between them for every 13 atoms."]}, "run_times": {"relaxation_and_ground_state": ["The learned potential PET-MAD, first guess at the structure, which DFT may not use (13 atoms): 13 s on 4 vCPUs (AMD EPYC).", "r²SCAN single point, 11 runs: from 9 s (13 atoms, 128 k-points, light settings) to 3.5 min (26 atoms, 64 k-points, spin-polarised, light settings) on 4 vCPUs, summing to 7.8 min.", "r²SCAN relaxation (13 atoms, 5×5×5 k-mesh, spin-polarised, 4 steps): 74 s on 4 vCPUs (Intel Xeon 6975P-C).", "r²SCAN relaxation (13 atoms, 5×5×5 k-mesh, spin-polarised, 4 steps): 21 s on 16 vCPUs (AMD EPYC).", "r²SCAN single point with band energies (13 atoms, 6×6×6 k-mesh, bands at 47 k-points): 32 s on 4 vCPUs (Intel Xeon 6975P-C).", "r²SCAN single point with density of states (13 atoms, 4×4×4 k-mesh, 8×8×8 k-mesh for the density of states): 25 s on 4 vCPUs (Intel Xeon Platinum 8375C).", "r²SCAN+SOC single point with density of states (13 atoms, 4×4×4 k-mesh, 8×8×8 k-mesh for the density of states): 4 s on one H100 GPU.", "Together these used 47 vCPU-minutes and 4 s of an H100."]}}